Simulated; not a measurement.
{"formula": "RbMoBr3Cl3", "space_group": "Cm", "property": "band gap", "method": {"name": "HSE06, without phonons or spin–orbit coupling", "program": "dft", "known_error": "In our one test on a magnet of a 4d or 5d metal HSE06's gap was about 2 eV wider than the measured one, and in 44 magnetic insulators of 3d metals it missed by 0.7 eV on average."}, "notes": ["An atomic sphere holds only a third to three quarters of a 4d or 5d ion's spin.", "Coordinates of k are in the reciprocal axes of the conventional cell.", "The remaining notes are on the crystal's structure and ground state.", "r²SCAN+U+rVV10 can choose the wrong magnetic order, or give one to a crystal that really has none.", "With a U, an order of the d orbitals can distort a crystal far more than it really does."], "caution": "The crystal's structure or ground state is in some doubt; see the notes after the results.", "values": {"band_gap_eV": 1.21, "gap_type": "direct", "valence_top_at": "zone-boundary point k = (0.5, 0.5, 0)", "conduction_bottom_at": "zone-boundary point k = (0.5, 0.5, 0)", "least_direct_gap_eV": 1.21, "sizes_of_the_largest_moments_within_atomic_spheres_μB": {"Mo": 0.72}}, "structure": {"cell": {"a": 11.352, "b": 7.501, "c": 8.204, "beta": 133.51}, "sites": [["Rb", "2a", 0, 0, 0], ["Mo", "2a", 0.4801, 0, 0.7017], ["Br", "2a", 0.4527, 0, 0.3803], ["Br", "4b", 0.2631, 0.2397, 0.5108], ["Cl", "2a", 0.4906, 0, 0.9937], ["Cl", "4b", 0.1833, 0.2772, 0.885]], "relaxed_in": "r²SCAN+U+rVV10 (U = 2.7 eV on Mo)", "starting_structure": "a calculated one, made by putting other elements into a structure from the Materials Project or the Crystallography Open Database and relaxing it with the learned potential PET-OMat"}, "ground_state": {"method": "r²SCAN+U+rVV10", "program": "dft", "energy_above_hull_meV_per_atom": 127, "band_gap_eV": 0.67, "magnetic_order": "ferromagnetic", "kind_of_order_is_decided_in_this_method": false}, "notes_on_the_results": {"notes": ["Both edges belong to the majority spin.", "The remaining notes are on the crystal's structure and ground state.", "The crystal's relaxation moved far from the starting structure.", "The crystal's relaxation began in space group R3m with 8 atoms in the primitive cell, and didn't keep that symmetry.", "The magnetic order is undecided, since the lowest states are too close to rank with confidence.", "The gap depends on the order: in r²SCAN+U+rVV10 and on the same k-points, another state, with opposed spins and no net moment, has a gap that is 0.14 eV wider.", "The gap in r²SCAN+U+rVV10 may be too narrow, but a U on Mo or W can also open a gap in a crystal that is really a metal."]}, "run_times": {"this_property": ["HSE06 single point with band energies (8 atoms, 3×3×3 k-mesh, bands at 6 k-points, spin-polarised): 49 s on 16 vCPUs (AMD EPYC)."]}}